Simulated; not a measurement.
{"formula": "Y6Bi2SbSe3", "space_group": "C2/m", "property": "orbital make-up of the electronic states", "method": {"name": "r²SCAN+rVV10, with Löwdin's projections of the states", "program": "our DFT code", "known_error": "In our tests on 61 crystals, our DFT code and VASP agreed within 0.05 eV on a centre and 1 point on a share nine times in ten, but another choice of orbitals often changes a share by 10 to 60% of itself, and typically moves a centre by 0.1 eV, or by 0.3 for an early metal's d and 0.7 for a metal's p."}, "notes": ["Our DFT code projects the states on free atoms' orbitals, made orthogonal by Löwdin's method, and our own script averages over energy, so counts and shares are approximate.", "A shell's centre is the mean energy of the middle 80% of its filled states, over all its element's atoms, and its marks are the means around their 10% and 90% points. Its count includes its share of the bonds, so a formally empty shell has one too.", "Energies are from the Fermi level, and states are counted down to −17 eV. A shell may have gaps between its marks, so its centre is a mean and needn't be a level. Weight in a distant band can pull a mark far out, and the centre too.", "Densities of states are of both spins, and are converged to about 5%, except beside narrow peaks and in dips. Those at the Fermi level are averaged over about 0.1 eV, so beside a steep edge they take in its tail.", "The rest of the states lies in shells that aren't named, such as most elements' outer s, or in no orbital, as between the atoms. Most metals' empty p shells aren't projected on, so their neighbours' counts and shares take in part of that weight.", "The d shell of Y is wide enough to take in part of the neighbours' states, so its weight in the filled states and at the Fermi level can be too high.", "These states are calculated without spin–orbit coupling, which would split Bi 6p, Sb 5p and Se 4p."], "structure": {"cell": {"a": 18.486, "b": 4.247, "c": 8.482, "beta": 103.09}, "sites": [["Y", "4i", 0.1621, 0, 0.5943], ["Y", "4i", 0.1684, 0, 0.0721], ["Y", "4i", 0.4958, 0, 0.2541], ["Bi", "4i", 0.3331, 0, 0.6658], ["Sb", "2a", 0, 0, 0], ["Se", "2c", 0, 0, 0.5], ["Se", "4i", 0.3326, 0, 0.1658]], "relaxed_in": "r²SCAN+rVV10", "starting_structure": "a calculated one from the Alexandria database"}, "values": {"filled_shells": {"Y 4d": {"electrons_per_atom": 2.1, "centre_eV": null, "lower_mark_eV": null, "upper_mark_eV": -0.4}, "Bi 6s": {"electrons_per_atom": 1.6, "centre_eV": -11.44, "lower_mark_eV": -11.7, "upper_mark_eV": -10.8}, "Bi 6p": {"electrons_per_atom": 3.8, "centre_eV": -2.8, "lower_mark_eV": -4.3, "upper_mark_eV": -1.7}, "Sb 5s": {"electrons_per_atom": 1.5, "centre_eV": -9.93, "lower_mark_eV": -10.1, "upper_mark_eV": -9.1}, "Sb 5p": {"electrons_per_atom": 3.9, "centre_eV": -2.99, "lower_mark_eV": -4.4, "upper_mark_eV": -1.9}, "Se 4p": {"electrons_per_atom": 4.6, "centre_eV": -5.11, "lower_mark_eV": -5.9, "upper_mark_eV": -3.8}}, "states_at_the_fermi_level_per_eV_per_atom": 0.4, "mean_states_per_eV_per_atom_in_ranges_from_the_fermi_level": {"−1.5 to 0 eV": 0.2, "−0.3 to 0 eV": 0.35, "0 to 0.3 eV": 0.39, "0 to 1.5 eV": 0.59}, "shares_at_the_fermi_level_percent": {"Y 4d": 80, "Bi 6p": 6, "Se 4p": 4, "Sb 5p": 2, "the rest": 8}, "states_at_the_fermi_level_per_eV_per_atom_of_its_element": {"Y 4d": 0.65, "Bi 6s": 0.005, "Bi 6p": 0.14, "Sb 5s": 0.005, "Sb 5p": 0.11, "Se 4p": 0.061}}, "ground_state": {"method": "r²SCAN+rVV10", "program": "our DFT code", "energy_above_hull_meV_per_atom": 19, "magnetic_order": "none"}, "notes_on_the_results": {"notes": ["Part of Y 4d lies far down, among the s bands, which pull its lower mark down to −9.3 eV, and can pull its centre too, which comes out at −3.34 eV, so neither is given as a value.", "Within 1.5 eV of the Fermi level the density of states, per eV and atom and averaged over about 0.1 eV, is highest (0.88) at the upper end of that range. Within 1.5 eV of the Fermi level it is lowest (0.11) at −1.10 eV."]}, "run_times": {"this_property": ["Our DFT code, r²SCAN+rVV10 single point with density of states (12 atoms, 405 k-points, 2,048-point k-mesh for the density of states): 2.3 min on 16 vCPUs (AMD EPYC)."]}}